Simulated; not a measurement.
{"formula": "CuPtSe4", "space_group": "C2/m", "property": "optical response and colour of a metal", "method": {"name": "r²SCAN+rVV10", "program": "dft", "known_error": "In our tests on 21 metals, its reflectance near 633 nm missed the measured one by 4 percentage points in the median, but by 19 to 28 in copper, TiN and AuAl₂, and in an earlier test by 38 in VN."}, "notes": ["The spectrum is that of independent particles, without local fields or spin–orbit coupling. The free electrons' damping isn't calculated, but taken as 0.1 eV. The transitions between bands are smeared by 0.1 eV, and their lifetimes, which would smooth peaks and dips, are left out.", "A reflectance is a flat surface's at normal incidence, and the colour is that of its mirror reflection in daylight. They and ε are means over polarisations. The film is free-standing and has that mean ε, and the sunlight is AM1.5G. The sphere is far smaller than the wavelength, and a value for a range is a mean over photon energy.", "Local fields would change ε most for light polarised perpendicular to its layers.", "The lowest plasmon is taken as the first energy at which ε₁ rises through zero with an ε₂ under 2, or under 5 if that zero is sharp. The strongest peak of energy loss can lie far higher. Over 8 eV ε₁ often grazes zero, so the plasmon can be many eV wide, and another zero could have counted. Its energy hasn't been tested against measurement."], "structure": {"cell": {"a": 11.497, "b": 3.726, "c": 6.422, "beta": 122.63}, "sites": [["Cu", "2a", 0, 0, 0], ["Pt", "2d", 0, 0.5, 0.5], ["Se", "4i", 0.1259, 0, 0.444], ["Se", "4i", 0.357, 0, 0.0371]], "relaxed_in": "r²SCAN+rVV10", "starting_structure": "a calculated one from the Alexandria database"}, "values": {"unscreened_plasma_energy_of_free_electrons_eV": 4.37, "least_unscreened_plasma_energy_over_polarisations_eV": 2.85, "polarisation_of_plasmon_and_onset": "in the direction in which the crystal conducts best", "lowest_plasmon_eV": 21.27, "interband_onset_eV": null, "reflectance_percent": {"450 nm": 60, "550 nm": 64, "633 nm": 65, "650 nm": 64}, "permittivity_at_633_nm": {"ε1": -9.1, "ε2": 24}, "interband_ε2": {"0.5 eV": 63, "0.75 eV": 54, "1 eV": 41, "1.25 eV": 37, "1.5 eV": 31, "2 eV": 23, "3 eV": 10, "5 eV": 4.7}, "plasmonic_quality_−ε1/ε2_at_633_nm": 0.38, "colour_CIELAB": {"L*": 84, "a*": 0, "b*": 3, "C*": 3}, "sunlight_absorbed_by_an_opaque_piece_percent": 35, "daylight_through_a_10_nm_film_percent": 22, "width_of_hyperbolic_range_eV": 0.0, "absorption_of_a_small_sphere_in_water_um2_per_um3": {"400 to 700 nm": 16, "700 to 1350 nm": 3.9}, "mean_interband_ε2_from_800_to_2500_nm": 44}, "ground_state": {"method": "r²SCAN+rVV10", "program": "dft", "energy_above_hull_meV_per_atom": 63, "magnetic_order": "none"}, "notes_on_the_results": {"notes": ["The free electrons' plasma energy is 4.37 eV (5.2 along a, 4.7 along b and 2.8 perpendicular to the ab plane). The plasmon is given for light polarised in the direction in which the crystal conducts best. That polarisation's ε₁ first rises through zero at 4.60 eV, but with an ε₂ of 3.7 that is too damped to count as a plasmon. With such a loss a zero counts only if its width is under a fifth of its energy, and this one's width is 1.41 eV. The lowest zero that is sharp, or has little loss, is the plasmon at 21.27 eV.", "For light polarised in the direction in which the crystal conducts best, the ε₂ of the transitions between bands is already over 1 at 0.3 eV, the lowest energy that is looked at, so no onset is given. A clear window, in which it stays under 1 just above the plasmon, is looked for only where the plasmon lies under 5 eV.", "At 633 nm, by axis, ε is −16 + 25i along b, −11 + 22i at 5° from a and −0.69 + 25i nearly perpendicular to the ab plane. Depending on the polarisation, the reflectance runs from 58 to 71%, a contrast of 13 points.", "Between 0.5 and 5 eV, a small sphere of it in water absorbs with its most prominent peak at 4.38 eV, where its cross-section for each volume is 91 μm² per μm³ and ε is −2.4 + 4.1i for the polarisation that absorbs most. The sphere's plasmon needs ε₁ near −3.5 and a small ε₂.", "From 4.56 eV to 6.98 eV, ε₁ is negative for one polarisation and positive for another, and that is the widest of several such stretches. But to count as hyperbolic it has to be larger in size than ε₂ in both, and no such range is 0.05 eV wide. Within that stretch it comes nearest at 5.28 eV, where ε is −1.7 + 5.2i nearly perpendicular to the bc plane and 1.5 + 4.2i at 10° from c."]}, "run_times": {"this_property": ["r²SCAN+rVV10 single point with independent-particle optics (6 atoms, 540 k-points, 270-point k-mesh for the optics, 92 bands, k·p interpolation between the k-points): 57 s on 4 vCPUs (AMD EPYC)."]}}